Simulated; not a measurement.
{"formula": "C13H20N2O", "space_group": "P-1", "property": "point defect", "of": {"defect": "S on O's site"}, "method": {"name": "r²SCAN+rVV10 supercell at one k-point, searched from several starting structures in PBEsol, corrected for its size, and set against HSE06's band edges", "program": "VASP 6.6.1, with our DFT code for the band edges and the permittivity, and pydefect 0.10.1 for the correction"}, "notes": ["Charges from +2 to −2 were calculated, in a supercell of 216 atoms whose images lie 12.5 Å apart. There, at one mean-value k-point, away from Γ, VASP relaxed 15 defect structures with PBEsol, and then, with r²SCAN+rVV10, the best at each charge that the defect held. A relaxation stops, often at its first step in the second functional, once it is predicted to gain under 4 meV more in the first or 8 meV in the second, and that gain is counted. One that runs out of steps may have up to 50 meV left. The size correction (after Kumagai and Oba) uses a static permittivity of 2.9 to 3.1 by axis.", "An electron that might trap itself beside it wasn't sought. Only the nearest neighbours are listed, so longer bonds may be left out.", "The remaining notes are on the crystal's structure and ground state.", "In a crystal of molecules, the gap in r²SCAN+rVV10 was typically 35 to 45% narrower than by G₀W₀ in our tests."], "caution": "Some of these results are doubtful; see the notes after them.", "values": {"stable_charges": null, "transition_levels": null, "formation_energy_with_fermi_level_at_valence_band_top_eV": null, "formation_energy_with_fermi_level_in_mid_gap_eV": null}, "structure": {"cell": {"a": 6.942, "b": 8.027, "c": 10.861, "alpha": 89.12, "beta": 87.48, "gamma": 67.04}, "sites": [["C", "2i", 0.096, 0.2055, 0.2237], ["C", "2i", 0.1454, 0.7056, 0.7964], ["C", "2i", 0.1772, 0.6053, 0.9201], ["C", "2i", 0.1994, 0.2007, 0.4363], ["C", "2i", 0.2024, 0.3397, 0.2365], ["C", "2i", 0.1994, 0.3736, 0.3754], ["C", "2i", 0.2043, 0.8081, 0.2443], ["C", "2i", 0.2061, 0.9217, 0.3525], ["C", "2i", 0.2297, 0.8514, 0.8047], ["C", "2i", 0.2637, 0.5712, 0.6937], ["C", "2i", 0.2653, 0.9331, 0.9078], ["C", "2i", 0.3328, 0.0709, 0.8671], ["C", "2i", 0.3373, 0.0689, 0.7401], ["H", "2i", 0.0769, 0.8745, 0.183], ["H", "2i", 0.0598, 0.4899, 0.4044], ["H", "2i", 0.081, 0.6926, 0.9946], ["H", "2i", 0.0857, 0.2262, 0.514], ["H", "2i", 0.1252, 0.4639, 0.1849], ["H", "2i", 0.137, 0.4872, 0.9151], ["H", "2i", 0.1672, 0.1151, 0.1456], ["H", "2i", 0.1956, 0.6838, 0.2798], ["H", "2i", 0.2147, 0.4575, 0.6941], ["H", "2i", 0.2409, 0.6332, 0.6024], ["H", "2i", 0.2436, 0.8974, 1.0019], ["H", "2i", 0.2648, 0.9062, 0.6132], ["H", "2i", 0.3412, 0.5585, 0.9439], ["H", "2i", 0.3529, 0.7728, 0.1916], ["H", "2i", 0.3347, 0.3999, 0.4019], ["H", "2i", 0.3535, 0.1162, 0.4694], ["H", "2i", 0.3634, 0.2763, 0.1995], ["H", "2i", 0.3757, 0.1585, 0.9245], ["H", "2i", 0.3833, 0.1483, 0.6731], ["H", "2i", 0.4312, 0.5168, 0.7094], ["O", "2i", 0.2689, 0.8473, 0.4526], ["N", "2i", 0.15, 0.1012, 0.3386], ["N", "2i", 0.2755, 0.9356, 0.7035]], "relaxed_in": "r²SCAN+rVV10", "starting_structure": "a measured one from the Crystallography Open Database"}, "ground_state": {"method": "r²SCAN+rVV10", "program": "our DFT code", "energy_above_hull_meV_per_atom": 108, "magnetic_order": "none"}, "notes_on_the_results": {"notes": ["The band edges are HSE06's, by our DFT code, 5.3 eV apart. Aligned by the mean electrostatic potential, HSE06's valence-band top lies 0.40 eV below r²SCAN+rVV10's, and its conduction-band bottom 0.50 eV above r²SCAN+rVV10's, whose gap is 4.39 eV with the supercell's settings. Unless it is said below, a deep level stays put while those edges move, so its depth changes by that edge's shift.", "The defect's levels aren't settled, since at a charge of −2 a run didn't finish or didn't settle.", "The study goes on without counting those runs of the defect, so none of the numbers below is settled. As the Fermi level rises through the gap, the defect's charge goes from 0 to −1. (0/−1) lies 4.38 eV above the valence-band top and 0.91 eV below the conduction-band bottom.", "At a charge of 0, it has 1 C at 1.67 Å, where O had 1 C at 1.24 Å, and lies 0.5 Å off the site. At a charge of −1, with one unpaired electron and 60% of the atoms' spin on one C, it has 1 C at 1.73 Å and 1 H at 2.05 Å, where O had 1 C at 1.24 Å and 1 H at 1.81 Å, and lies 0.6 Å off the site.", "Formation energy, not settled: 0.67 eV with the Fermi level in mid-gap (0.67 eV at the valence-band top and −0.24 eV at the conduction-band bottom), with chemical potentials, counted from the elements at 0 K, of −0.58 eV for S and −2.62 eV for O, in equilibrium with elemental C, solid CH₄ from the Materials Project, solid NH₃ from the Materials Project, solid NH₃·H₂O and solid (NH₄)₂S from OQMD. By these energies the crystal can't form from H₂, N₂ and O₂ at 1000 K and 1 bar (−0.71 eV for H, −1.03 eV for N and −1.10 eV for O), so, of the growths that its competing phases allow, the one that needs the least of those gases is taken, whether or not it is the best. Where the energy is below zero, the defect would form until it had moved the Fermi level. These energies put the crystal 108 meV per atom above its competing phases of other formulas, so it is taken as level with them, which narrows the chemical potentials' range or fixes them.", "At a charge of −1 the defect can capture a hole from the valence-band top, which frees 4.38 eV. Its luminescence isn't settled, since its levels aren't, so these numbers are only for information. The atoms then move, by 2.8 amu^½ Å in mass-weighted distance, and give 0.62 eV to phonons, so the emission peaks at 3.76 eV. Of that relaxation, 0.07 eV is the correction for the cell's size, mostly for the ions' polarisation beyond it. The motion and its forces are only those within the cell. By the forces that set off that motion, the phonons' mean energy is 121 meV, and so the Huang–Rhys factor is 5.1. That makes the band 0.64 eV wide at half its height in the cold, and 0.65 eV at 300 K. The two states' parabolas cross 5.7 eV up, which is the classical barrier to capture without light. Any error in HSE06's gap passes into these energies.", "At a charge of −2 at least one starting structure didn't settle, or rearranged the whole cell, and is left out.", "The remaining notes are on the crystal's structure and ground state.", "Its volume ends 6% smaller than in the measured structure from which it began. The calculation leaves out thermal and zero-point expansion."], "on_the_method": {"known_error": "This sort of defect wasn't checked systematically, but donors' levels deeper than 0.1 eV were 0.4 eV from measured ones on average, and anion vacancies' 0.6 eV; formation energies were 0.5 eV off for Schottky and Frenkel pairs, nearly all in halides, and a like calculation of neutral oxygen vacancies was 0.8 eV off."}}, "run_times": {"this_property": ["Our DFT code, r²SCAN single point, 2 runs (72 atoms): 5 s (18 k-points) and 18 s (80 k-points) on 16 vCPUs (AMD EPYC).", "Our DFT code, r²SCAN single point with band energies, 4 runs (72 atoms): from 13 s (18 k-points, bands at 46 k-points) to 25 s (48 k-points, bands at 4 k-points) on 16 vCPUs, summing to 68 s.", "Our DFT code, HSE06 single point with band energies (72 atoms, 12 k-points, bands at 2 k-points): 5.1 min on 16 vCPUs (Intel Xeon).", "Our DFT code, r²SCAN DFPT Γ-point phonons, permittivity and Born charges with their ground state (72 atoms, 18 k-points, further k-points of its own for the field's response): 3.5 min on 16 vCPUs (Intel Xeon).", "pydefect, finite-size charge corrections, 14 runs: 2 to 4 s each on 4 vCPUs (AMD EPYC), summing to 42 s.", "Its runs, timed or not, include those on the perfect crystal, and any on an element, but not those behind its hull of competing phases."]}}